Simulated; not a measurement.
{"material": "Fm-3m Ag(111) on Pm-3m SrMg(111)", "family": "joints between two conductors", "design": {"substrate": "SrMg", "film": "Ag", "fit": 1}, "method": "One abrupt interface between two stoichiometric slabs in vacuum, at 0 K, with the film strained to the substrate. Indices are on the axes of each space group's standard setting. Each crystal was relaxed beforehand in r²SCAN+rVV10 in VASP. The learned potential PET-MAD ranked its faces and endings, and with D3 chose the arrangement, and but for magnetic metals and some other magnets set the film's thinning and inner displacements and each slab's far face, which DFT holds as they are. r²SCAN+rVV10 in our DFT code (PAW, 480 eV, dipole correction) relaxed up to 6 Å on each side of the interface, and the same atoms of each slab alone, for up to three pairs of endings. The values are those of the pair with the highest work of separation less the cost of its two cuts, which is the potential's less what the bare slabs gain in DFT.", "check_against_measurements": {"summary": "The works were compared with published values for 30 pairs. The 6 pairs of solid elements, whose values rest on estimated surface energies, were 0.27 J/m² off (root mean square), but the 24 of a metal on a carbide, nitride or boride, mostly measured as liquid drops and then raised by 28% (the median by which the solid metals' calculated surface energies exceed their liquids' measured surface tensions), were 1.3 J/m² too high on average, and their differences hardly beat predicting none (1.15 against 1.26 J/m²). The work functions of 41 faces, nearly all of elements, were 0.31 eV off, and 0.11 eV too low on average. Works between other compounds, and the distance, are unchecked. About a fifth of the library was added after this comparison: most of its magnets, ordered alloys and semimetals, every crystal of over 24 atoms, and those with Pr, Nd or a noble gas.", "properties": {"work of separation": {"bar": "missed, with an error in a change of 1.18 J/m², against a bar of 0.45 and 1.44 for predicting no change", "least_change_taken_as_resolved": "1.45 J/m²"}, "contact potential": {"bar": "missed, with an error in a change of 0.41 eV, against a bar of 0.30 and 0.82 for predicting no change", "least_change_taken_as_resolved": "0.45 eV"}}}, "warnings": ["Nothing tests how far the two crystals would react in time, or whether this interface could be grown. Other faces, endings or oxygen contents can give very different values."], "caution": "Some of these results are doubtful; see the notes after them.", "substrate": {"formula": "SrMg", "space_group": "Pm-3m", "lattice_lengths_A": [4.179, 4.179, 4.179], "face": "(111)", "cells_in_the_ending": 1, "outer_planes_before_relaxing": "Mg, Sr at 1.2 Å, Mg at 2.4 Å", "on_the_relaxed_bare_face": "each element's outermost atom lies at a depth of 0.0 Å for Mg and 0.8 Å for Sr", "bare_work_function_eV": 2.98}, "film": {"formula": "Ag", "space_group": "Fm-3m", "lattice_lengths_A": [4.083, 4.083, 4.083], "face": "(111)", "cells_in_the_ending": 1, "outer_planes_before_relaxing": "Ag, Ag at 2.4 Å", "note": "The lattice lengths are the unstrained crystal's, and the bare levels the strained film's.", "bare_work_function_eV": 4.42}, "fit": "4 cells of Ag(111) on 1 of SrMg(111), with [01-1] along [10-1], in 30.2 Å² and 30 atoms; the film is strained by +2.4% and +2.4% in the plane and −1.7% along its normal", "values": {"work_of_separation_J_per_m2": 1.68, "shortest_distance_across_A": 2.72, "contact_potential_eV": 1.44}, "standard_errors": {}, "definitions": {"work_of_separation_J_per_m2": "The energy to part the interface into two relaxed slabs, with the film still strained.", "shortest_distance_across_A": "The shortest distance between an atom of the substrate and one of the film.", "contact_potential_eV": "The film's work function less the substrate's, on the bare faces that join."}, "search": ["the learned potential PET-MAD, with D3's dispersion, relaxed 32 placings of 2 pairs of endings, and has a work of separation of 1.73 J/m² for this one", "SrMg ends, before relaxing and in one cell of its face, in Mg, Sr at 1.2 Å, Mg at 2.4 Å"], "other_endings": ["in the same DFT with SrMg ending in Sr, Mg at 1.2 Å, Sr at 2.4 Å, which ranks 0.37 J/m² behind: contact potential +1.91 eV and work of separation 1.31 J/m², with a bare work function of 2.51 eV for SrMg and Ag–Sr nearest across (its joined cell's furthest atom, of Sr, moved 0.54 Å; less sure, for a slab that may have changed form)"], "bonding": "shortest distance across 2.72 Å (Ag–Mg, the film's atom first); contacts within 1.17 times their covalent radii and 0.7 Å of both atoms' shortest: Ag–Mg 19.8 per nm² at 2.72–2.95 Å, Ag–Sr 3.3 per nm² at 3.16 Å", "structure": {"cell_A": [[5.91, 0.0, 0.0], [-2.955, 5.118, 0.0], [0.0, 0.0, 35.84]], "symbols": "Sr Mg Sr Mg Sr Mg Sr Mg Sr Mg Ag Ag Ag Ag Ag Ag Ag Ag Ag Ag Ag Ag Ag Ag Ag Ag Ag Ag Ag Ag", "substrate_atoms": 10, "positions_from_the_learned_potential_A": [[2.96, 1.7, 6.93], [-2.95, 5.12, 8.3], [0.0, 3.41, 9.33], [2.96, 1.7, 10.47], [2.96, 5.12, 11.78], [0.0, 3.41, 12.82], [2.95, 1.7, 14.13], [2.95, 5.11, 17.26], [-0.01, 3.4, 16.61], [2.95, 1.7, 17.51], [1.46, 4.28, 28.91], [-0.02, 3.42, 26.6], [1.46, 2.57, 24.28], [1.47, 4.28, 21.98], [-0.02, 3.43, 19.72], [-0.02, 1.72, 28.91], [4.42, 0.86, 26.6], [5.89, 0.01, 24.28], [-0.02, 1.71, 21.98], [4.44, 0.85, 19.61], [-1.5, 4.28, 28.91], [2.94, 3.42, 26.6], [4.41, 2.57, 24.28], [-1.51, 4.28, 21.98], [2.93, 3.44, 19.61], [2.94, 1.72, 28.91], [1.46, 0.86, 26.6], [2.93, 0.01, 24.28], [2.94, 1.72, 21.95], [1.43, 0.85, 19.61]], "relaxed_positions_A": [[2.96, 1.7, 6.93], [-2.95, 5.12, 8.3], [0.0, 3.41, 9.33], [2.96, 1.7, 10.47], [2.96, 5.12, 11.78], [-0.01, 3.41, 12.8], [2.93, 1.72, 14.1], [2.99, 5.09, 17.21], [-0.0, 3.41, 16.55], [2.92, 1.72, 17.51], [1.47, 4.27, 28.9], [-0.0, 3.41, 26.59], [1.47, 2.56, 24.27], [1.47, 4.28, 21.98], [-0.02, 3.43, 19.7], [-0.0, 1.71, 28.9], [4.43, 0.85, 26.59], [5.9, 0.0, 24.27], [-0.01, 1.7, 21.98], [4.44, 0.85, 19.6], [-1.48, 4.27, 28.9], [2.95, 3.41, 26.59], [4.43, 2.56, 24.27], [-1.5, 4.28, 21.98], [2.93, 3.45, 19.62], [2.95, 1.71, 28.9], [1.48, 0.85, 26.59], [2.95, 0.0, 24.27], [2.94, 1.71, 21.95], [1.43, 0.85, 19.62]], "largest_force_eV_per_A": 0.033}, "notes_on_the_results": {"warnings": ["The joined cell has rearranged, moving an atom of Mg in SrMg by 1.8 Å, and another search could end elsewhere."]}, "run_times": ["structure search with the learned potential PET-MAD and D3 (30 atoms): 89 s on 16 vCPUs (AMD EPYC).", "r²SCAN+rVV10 relaxation of a slab in our DFT code, 5 runs (10 to 30 atoms): 16 to 60 s each on 16 vCPUs (AMD EPYC, Intel Xeon).", "r²SCAN+rVV10 single point of a slab in our DFT code, 5 runs (10 to 30 atoms): 9 to 56 s each on 16 vCPUs (AMD EPYC)."]}